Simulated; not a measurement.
{"series": "Permittivity and gap: perovskite SrTiO₃ with 4 M for Sr in 8 formula units, with its cations in a quasi-random order, as a (001) film clamped to the lattice of SrRuO₃", "what_changes": "M", "about": "These values are gathered from the members' own records, and the series may have further members that aren't given here. A pair of members is compared in the methods that have both. The methods disagree on it if two put it in opposite orders, each by more than any stated margin, and it's otherwise too close to tell if one is within that margin. Signs are counted likewise. A percentage is null where the mean size is within the margin. Agreement between methods doesn't show that they're right.", "quantities": [{"quantity": "1000 over the static permittivity normal to the film", "methods_and_checks": ["DFT in VASP at 0 K, in small ordered cells, from structures that the learned potential PET-MAD proposed. Each functional has its own relaxations. A ferroelectric cell's permittivity is that of one frozen domain. So a dopant or strain that makes it more polar can lower it here, and yet raise it at room temperature, by bringing the Curie point nearer. No such permittivity has a check against measurements. Of the checks against measurements that bear on such cells, r²SCAN+rVV10 passed 2 and missed 4, as the members' records say. It missed the check of changes with doping and alloying. A doped cell is one arrangement in one shape of cell, either of which can decide the sign of a change. Undoped SrTiO₃ is slightly ferroelectric here in r²SCAN+rVV10 and PBEsol, but not in the LDA, so a change that undoes this can raise its permittivity. The real crystal isn't polar even when cold, because of its ions' quantum motion, which is left out here."], "members": [{"member": "Ba", "note": "As the cell repeats, its added Ba atoms form an endless network of sites under 4 Å apart. By formal charges, its ions' shifts give a polarisation in µC/cm² of 19.6 in r²SCAN+rVV10, 20.8 in PBEsol and 16.4 in the LDA. Its own record lists a doubt.", "r²SCAN+rVV10": 26.4, "PBEsol": 25.1, "LDA": 17.6}, {"member": "Ca", "note": "As the cell repeats, its added Ca atoms form an endless network of sites under 4 Å apart. Its own record lists a doubt."}]}, {"quantity": "1000 over the mean static permittivity", "methods_and_checks": ["DFT in VASP at 0 K, in small ordered cells, from structures that the learned potential PET-MAD proposed. Each functional has its own relaxations. A ferroelectric cell's permittivity is that of one frozen domain. So a dopant or strain that makes it more polar can lower it here, and yet raise it at room temperature, by bringing the Curie point nearer. No such permittivity has a check against measurements. Of the checks against measurements that bear on such cells, r²SCAN+rVV10 passed 2 and missed 4, as the members' records say. It missed the check of changes with doping and alloying. A doped cell is one arrangement in one shape of cell, either of which can decide the sign of a change. Undoped SrTiO₃ is slightly ferroelectric here in r²SCAN+rVV10 and PBEsol, but not in the LDA, so a change that undoes this can raise its permittivity. The real crystal isn't polar even when cold, because of its ions' quantum motion, which is left out here."], "members": [{"member": "Ba", "note": "As the cell repeats, its added Ba atoms form an endless network of sites under 4 Å apart. By formal charges, its ions' shifts give a polarisation in µC/cm² of 19.6 in r²SCAN+rVV10, 20.8 in PBEsol and 16.4 in the LDA. Its own record lists a doubt.", "r²SCAN+rVV10": 3.4, "PBEsol": 3.3, "LDA": 6.3}, {"member": "Ca", "note": "As the cell repeats, its added Ca atoms form an endless network of sites under 4 Å apart. Its own record lists a doubt."}]}, {"quantity": "the permittivity between fields of ±1 MV/cm normal to the film", "methods_and_checks": ["DFT in VASP at 0 K, in small ordered cells, from structures that the learned potential PET-MAD proposed. Each functional has its own relaxations. Of the checks against measurements that bear on such cells, r²SCAN+rVV10 passed none and missed 1, as the members' records say. A doped cell is one arrangement in one shape of cell, either of which can decide the sign of a change."], "members": [{"member": "Ba", "note": "As the cell repeats, its added Ba atoms form an endless network of sites under 4 Å apart. Its own record lists a doubt.", "r²SCAN+rVV10": 38.1, "PBEsol": 40.0, "LDA": 61.7}, {"member": "Ca", "note": "As the cell repeats, its added Ca atoms form an endless network of sites under 4 Å apart. Its own record lists a doubt."}]}, {"quantity": "the gap, in eV", "methods_and_checks": ["DFT in VASP at 0 K, in small ordered cells, from structures that the learned potential PET-MAD proposed. Each functional has its own relaxations, but for the hybrids and any G₀W₀, which are on the r²SCAN+rVV10 structures. Of the checks against measurements that bear on such cells, HSE06 passed 1 and missed none, as the members' records say. A doped cell is one arrangement in one shape of cell, either of which can decide the sign of a change."], "members": [{"member": "Ba", "note": "As the cell repeats, its added Ba atoms form an endless network of sites under 4 Å apart. Its own record lists a doubt.", "r²SCAN+rVV10": 2.27, "PBEsol": 1.87, "LDA": 1.85, "HSE06": 3.38, "dielectric-dependent hybrid": 3.33}, {"member": "Ca", "note": "As the cell repeats, its added Ca atoms form an endless network of sites under 4 Å apart. Its own record lists a doubt.", "r²SCAN+rVV10": 2.53, "PBEsol": 2.19, "LDA": 2.11, "HSE06": 3.68, "dielectric-dependent hybrid": 3.7}], "agreement": {"margin": 0.02, "all methods": {"on_each_member's_sign": {"agree": 2, "disagree": 0}, "on_each_pair's_order": {"agree": 1, "disagree": 0}}, "PBEsol against r²SCAN+rVV10": {"on_each_member's_sign": {"agree": 2, "disagree": 0}, "on_each_pair's_order": {"agree": 1, "disagree": 0}, "mean_difference": -0.37, "mean_absolute_difference_as_percent_of_the_mean_size": 15.4, "mean_absolute_difference_in_changes_between_members_as_percent_of_their_mean_size": 23.1}, "LDA against r²SCAN+rVV10": {"on_each_member's_sign": {"agree": 2, "disagree": 0}, "on_each_pair's_order": {"agree": 1, "disagree": 0}, "mean_difference": -0.42, "mean_absolute_difference_as_percent_of_the_mean_size": 17.5, "mean_absolute_difference_in_changes_between_members_as_percent_of_their_mean_size": 0.0}, "HSE06 against r²SCAN+rVV10": {"on_each_member's_sign": {"agree": 2, "disagree": 0}, "on_each_pair's_order": {"agree": 1, "disagree": 0}, "mean_difference": 1.13, "mean_absolute_difference_as_percent_of_the_mean_size": 47.1, "mean_absolute_difference_in_changes_between_members_as_percent_of_their_mean_size": 15.4}, "dielectric-dependent hybrid against r²SCAN+rVV10": {"on_each_member's_sign": {"agree": 2, "disagree": 0}, "on_each_pair's_order": {"agree": 1, "disagree": 0}, "mean_difference": 1.12, "mean_absolute_difference_as_percent_of_the_mean_size": 46.5, "mean_absolute_difference_in_changes_between_members_as_percent_of_their_mean_size": 42.3}}}]}